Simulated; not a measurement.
{"reaction": "Li(acac) + H2O → Li(OH) + Hacac", "what": "Exchange of acac in (acetylacetonato)lithium with H2O, in the gas", "ligands": {"acac": "acetylacetonato", "OH": "hydroxo"}, "about": "Each species is calculated as one uncharged molecule in vacuum, in its lowest form found, whatever its form in a real solid, liquid or vapour. Molecules are chosen to fill series, and some have never been made.", "series": ["Exchange of acac in M(acac) with H2O, in the gas", "Exchange of X in LiX with H2O, in the gas"], "method": {"program": "The DFT code, in Gaussian basis sets, with all electrons and scalar relativity (X2C).", "structures": "Shapes, conformers and spins were searched with the learned potential OrbMol-v2. The lowest few of each spin were then relaxed in PBE0-D3(BJ), which also gave the harmonic vibrations. That used x2c-TZVPPall on C and H, and the energies' basis on other atoms.", "energies": "Single points on those structures, each with a search for lower electronic states, in x2c-TZVPPall (quadruple zeta from K on) with added diffuse functions, and with no counterpoise correction. Open shells are unrestricted, and so is a singlet where that lowers it. Each species has the spin that is lowest in ωB97M-V, which is the main method. ωB97M(2) is a double hybrid.", "CCSD(T)": "On restricted Hartree–Fock orbitals, in x2c-TZVPPall, plus MP2's change on going to x2c-QZVPPall with added diffuse functions. Hf to Hg instead have cc-pwCVTZ-PP and cc-pwCVQZ-PP, with core potentials. The valence is correlated, with any shells just under it, and the rest is frozen. It isn't extrapolated to a complete basis.", "thermal_terms": "An ideal gas at 1 bar, of rigid rotors with PBE0-D3(BJ)'s unscaled harmonic vibrations. The entropy of modes under about 100 cm⁻¹ is damped by Grimme's formula. Only one conformer counts, so entropies and free energies of floppy molecules are rough. All the methods share these terms, and the spin–orbit shift.", "charges_and_bond_orders": "Intrinsic charges and spin populations come from the DFT code's own form of intrinsic atomic orbitals, and bond orders are Wiberg–Mayer indices in similar orbitals.", "spin_orbit_coupling": "Only degenerate radicals' first-order lowering is counted, from their PBE0 orbitals, or for a free atom from the DFT code's built-in PBE atom."}, "check_against_measurements": "This reaction counts as unchecked, as the check had too few cases like it. On 30 measured exchange enthalpies (nearly all the mean, per ligand, of replacing all of a centre's halides, methyls or hydrides with HF or water), ωB97M-V is off by a mean of 5 kJ/mol (11%), and passes the marks that were set beforehand.", "check_of_the_search": "Of 139 random reactions that were searched again, with 2.5 times the effort and other random starts, 0 of 263 species and 2 of 32 saddles came out over 4 kJ/mol lower. The largest fall in a barrier was 41 kJ/mol (13%). The reaction enthalpies moved by a mean of 0.1 kJ/mol (0.04%). That leaves out 1 whose repeat hadn't ended.", "products_less_reactants": {"enthalpy_at_298_K_kJ_per_mol": {"ωB97M-V": 145.1, "PBE0-D3(BJ)": 146.5, "r²SCAN-D4": 144.2, "ωB97M(2)": 144.5, "CCSD(T)": 145.6}, "agreement": "The 5 values agree on its sign. They span 2 kJ/mol, or 2% of ωB97M-V's.", "its_parts_kJ_per_mol": {"ωB97M-V electronic energy": 144.9, "spin–orbit shift": 0.0, "PBE0-D3(BJ) zero-point energy": 1.5, "heating to 298 K": -1.3}, "PBE0-D3(BJ)_entropy_at_298_K_J_per_mol_K": 20, "ωB97M-V_Gibbs_energy_at_1_bar_kJ_per_mol": {"298 K": 139, "500 K": 135, "700 K": 131}, "D3(BJ)_dispersion's_part_of_PBE0's_value_kJ_per_mol": 0.9}, "barrier": {"path": "One step, in the reactant's spin, in which one molecule of the co-reactant binds to the centre, and passes a hydrogen to the leaving ligand's donor atom. No other mechanism was searched, and one may be faster. Any complex of the two reactants isn't calculated here. Where a Lewis acid meets a base such as NH3 or H2O, the barrier from their complex can be higher by 100 kJ/mol or more.", "no_result": "In 48 tries the learned potential OrbMol-v2 found no saddle point that joins these reactants and products. That doesn't show that there is none."}, "species": [{"species": "Li(acac)", "name": "(acetylacetonato)lithium", "formula": "C5H7LiO2", "spin": "singlet", "starts_relaxed": {"by the learned potential": 24, "by DFT, until clearly higher": 1}, "in_PBE0-D3(BJ)": {"bonds_to_the_centre": [{"ligand": "acac", "count": 1, "binds": "by 2 of its 2 possible donor atoms", "distances_Å": {"Li–O": [1.772, 1.772]}, "sum_of_those_bonds'_orders": 0.26, "ligand's_intrinsic_charge_e": -0.88}], "angles_degrees": {"O–Li–O": [107]}, "centre's_charge_e": {"intrinsic": 0.88, "Bader": 0.91}, "dipole_moment_D": 1.26, "highest_filled_level_eV": -6.15, "orbital_gap_eV": 5.49, "zero_point_energy_kJ_per_mol": 298.6, "entropy_at_298_K_J_per_mol_K": 370, "strongest_harmonic_infrared_bands_[cm⁻¹,km/mol]": [[208, 84], [1454, 252], [1523, 488], [1562, 383], [1657, 444]], "atoms_Å": "Li 0.000 0.000 0.000; C 2.409 1.181 2.989; C 1.222 1.019 2.081; O 1.367 0.234 1.103; C 0.051 1.739 2.376; C -1.141 1.699 1.633; C -2.301 2.536 2.097; O -1.330 1.010 0.592; H 2.226 1.874 3.809; H 3.261 1.531 2.403; H 2.681 0.204 3.395; H 0.070 2.377 3.249; H -3.156 1.884 2.287; H -2.078 3.111 2.994; H -2.592 3.216 1.294"}}, {"species": "H2O", "name": "water", "formula": "H2O", "smiles": "O", "spin": "singlet"}, {"species": "Li(OH)", "name": "hydroxolithium", "formula": "HLiO", "spin": "singlet", "starts_relaxed": {"by the learned potential": 8, "by DFT, until clearly higher": 3}, "in_PBE0-D3(BJ)": {"bonds_to_the_centre": [{"ligand": "OH", "count": 1, "distances_Å": {"Li–O": 1.579}, "bond_order": 0.28, "relaxed_force_constant_N_per_m": 267, "ligand's_intrinsic_charge_e": -0.94}], "centre's_charge_e": {"intrinsic": 0.94, "Bader": 0.91}, "dipole_moment_D": 4.5, "highest_filled_level_eV": -6.29, "orbital_gap_eV": 5.39, "zero_point_energy_kJ_per_mol": 33.9, "entropy_at_298_K_J_per_mol_K": 211, "strongest_harmonic_infrared_bands_[cm⁻¹,km/mol]": [[326, 271], [958, 176], [4064, 37]], "atoms_Å": "Li 0.000 0.000 0.000; O -0.217 1.065 -1.145; H -0.348 1.704 -1.832"}}, {"species": "Hacac", "name": "acetylacetone (enol)", "formula": "C5H8O2", "smiles": "CC(=O)/C=C(/C)O", "spin": "singlet"}], "run_times": ["search over shapes, conformers and spins, with the learned potential OrbMol-v2, 4 runs (3 to 15 atoms): 13 to 66 s each on 4 vCPUs (AMD EPYC).", "PBE0-D3(BJ) relaxations and vibrations, in the DFT code (15 atoms): 102 s on 8 vCPUs (Intel Xeon).", "single points in four functionals, with PBE0's charges and bond orders, in the DFT code (15 atoms): 78 s on 8 vCPUs (AMD EPYC).", "PBE0-D3(BJ) relaxations and vibrations, in the DFT code, 3 runs (3 to 15 atoms): 7 to 47 s each on 4 vCPUs (AMD EPYC).", "single points in four functionals, with PBE0's charges and bond orders, in the DFT code, 3 runs (3 to 15 atoms): 13 to 66 s each on 4 vCPUs (AMD EPYC).", "CCSD(T) in a triple-zeta basis, and MP2 in a quadruple-zeta one, in the DFT code, 2 runs (15 atoms): 54 to 177 s each on 16 vCPUs (AMD EPYC, Intel Xeon).", "CCSD(T) in a triple-zeta basis, and MP2 in a quadruple-zeta one, in the DFT code, 2 runs (3 atoms): 3 to 8 s each on 4 vCPUs (AMD EPYC).", "search for the saddle point, with the learned potential OrbMol-v2 (18 atoms): 1,072 s on 4 vCPUs (AMD EPYC)."]}